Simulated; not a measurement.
{"formula": "BaMo3O10", "space_group": "P2_1/c", "property": "point defect", "of": {"defect": "La on Ba's site"}, "method": {"name": "r²SCAN supercell at one k-point, searched from several starting structures in PBEsol, relaxed in VASP, given its energies by single points in our DFT code, corrected for its size, and set against HSE06's band edges", "program": "VASP 6.6.1 for the supercells' structures, with our DFT code for their energies, our DFT code for the band edges and the permittivity, and pydefect 0.10.1 for the correction", "known_error": "Twenty donors' levels were 0.15 eV from measured ones on average, but the seven deeper than 0.1 eV were 0.4 off and the worst 1.4; formation energies were 0.5 eV off for Schottky and Frenkel pairs, nearly all in halides, and a like calculation of neutral oxygen vacancies was 0.8 eV off. All those tests but the oxygen vacancies' had VASP's energies for the supercells, and not our DFT code's. The cells weren't relaxed again in our DFT code, which would usually change the energies only slightly. A capture's relaxation and emission peak are more sensitive to that."}, "notes": ["Charges from +1 to −1 were calculated, in a supercell of 112 atoms whose images lie 10.4 Å apart. There, at one mean-value k-point, away from Γ, VASP relaxed ten defect structures with PBEsol, and then, with r²SCAN, the best at each charge that the defect held. A relaxation stops, often at its first step in the second functional, once it is predicted to gain under 4 meV more in the first or 8 meV in the second, and that gain is counted. One that runs out of steps may have up to 50 meV left. The size correction (after Kumagai and Oba) uses a static permittivity of 10 to 39 by axis.", "Only the nearest neighbours are listed, so longer bonds may be left out. In such a compound of Mo, HSE06's gap may be too wide as well as too narrow, and the levels' depths err with it. The edges' error also passes into the formation energies of charged states, and of those with a shallow or localised carrier.", "The remaining notes are on the crystal's structure and ground state.", "The gap in r²SCAN is typically 20 to 30% too narrow, by our tests."], "caution": "Some of these results are doubtful; see the notes after them.", "structure": {"cell": {"a": 7.064, "b": 7.571, "c": 15.137, "beta": 106.35}, "sites": [["Ba", "4e", 0.1779, 0.1278, 0.3165], ["Mo", "4e", 0.2818, 0.137, 0.6002], ["Mo", "4e", 0.3296, 0.6473, 0.6348], ["Mo", "4e", 0.3479, 0.6276, 0.4148], ["O", "4e", 0.1069, 0.1468, 0.6607], ["O", "4e", 0.111, 0.6113, 0.6617], ["O", "4e", 0.1466, 0.1297, 0.4877], ["O", "4e", 0.189, 0.6152, 0.3066], ["O", "4e", 0.1961, 0.6359, 0.4909], ["O", "4e", 0.3439, 0.6128, 0.1195], ["O", "4e", 0.3663, 0.1205, 0.1149], ["O", "4e", 0.4332, 0.6394, 0.9157], ["O", "4e", 0.4318, 0.1128, 0.929], ["O", "4e", 0.4954, 0.135, 0.7577]], "relaxed_in": "r²SCAN", "starting_structure": "a calculated one from the Alexandria database"}, "values": {"host_band_gap_eV": 3.76, "stable_charges": [1, 0], "further_charges_may_be_stable": true, "transition_levels": [{"charges": "+1/0", "above_valence_band_eV": 3.21, "below_conduction_band_eV": 0.55, "kind": "electron localised at the defect"}], "formation_energy_with_fermi_level_at_valence_band_top_eV": {"+1": -2.13, "0": 1.08}, "formation_energy_with_fermi_level_in_mid_gap_eV": -0.25, "growth_for_these_energies": {"favours_the_defect": "most", "chemical_potentials_from_elements_at_0_K_eV": {"La": -9.01, "Ba": -7.07}, "in_equilibrium_with": ["the phases into which the crystal would decompose, in its place", "solid MoO₃ from the Materials Project", "solid BaMoO₄ from the Materials Project", "solid Mo₉O₂₆ from the Materials Project", "solid La₂Mo₃O₁₂ from the Materials Project"]}, "unpaired_electrons": {"+1": 0, "0": 1}, "capture_of_a_carrier": {"charge_before": 0, "captures": "hole", "zero_phonon_line_eV": 3.21, "relaxation_energy_eV": 0.8, "mean_phonon_energy_meV": 83, "huang_rhys_factor": null, "classical_barrier_to_nonradiative_capture_eV": 1.83, "emission_peak_if_radiative_eV": 2.42, "emission_width_at_300_K_eV": 0.63}}, "ground_state": {"method": "r²SCAN", "program": "our DFT code", "energy_above_hull_meV_per_atom": 6, "magnetic_order": "none"}, "notes_on_the_results": {"notes": ["Aligned by the mean electrostatic potential, HSE06's valence-band top lies 0.71 eV below r²SCAN's, and its conduction-band bottom 0.31 eV above r²SCAN's, whose gap is 2.75 eV with the supercell's settings. Unless it is said below, a deep level stays put while those edges move, so its depth changes by that edge's shift.", "The formation energies and levels are from single points in our DFT code with r²SCAN, at the same k-point, on the structures that VASP relaxed: the perfect cell's and the defect's at a charge of +1, and also as the trapped electron distorts it. The elements' energies are our DFT code's too, as the chemical potentials are. The structures, the spins, the orbitals that decide which states count and the relaxation that follows a capture are VASP's. So are r²SCAN's own gap and band edges above, and the energy by which the perfect crystal traps a carrier, which therefore compares only roughly with the energies here.", "At the level (+1/0) the electron is localised on a single Mo (one with 6 O neighbours). Its energy is taken from the orbital that it fills, in the distorted cell with that orbital empty, since r²SCAN would spread it out, and moves with the conduction-band bottom from r²SCAN to HSE06. It isn't known whether the defect can turn negative, since no starting structure put a second electron into the first one's distortion.", "At a charge of +1, it has 9 O at 2.44 to 3.43 Å, where Ba had 10 O at 2.66 to 3.24 Å (of which 1 O is now 3.84 Å away), and lies 0.3 Å off the site. At a charge of 0 the defect has the localised electron. 64% of its orbital is on one Mo, with 11% on one O and 7% on another Mo nearby. The first Mo's 6 bonds to O, of 1.70 to 2.37 Å, change by between −0.01 and +0.10 Å.", "These energies put the crystal 6 meV per atom above its competing phases of other formulas, which is within the functional's error, so it is taken as level with them, which narrows the chemical potentials' range or fixes them.", "At a charge of 0 the defect can capture a hole from the valence-band top, which frees 3.21 eV. The atoms then move, by 3.0 amu^½ Å in mass-weighted distance, and give 0.80 eV to phonons, so the emission peaks at 2.42 eV. Of that relaxation, 0.24 eV is the correction for the cell's size, mostly for the ions' polarisation beyond it. The motion and its forces are only those within the cell. By the forces that set off that motion, the phonons' mean energy is 83 meV, and so the Huang–Rhys factor is 9.6. That makes the band 0.61 eV wide at half its height in the cold, and 0.63 eV at 300 K. The two states' parabolas cross 1.8 eV up, which is the classical barrier to capture without light. Any error in HSE06's gap passes into these energies. Stiff modes rule the phonons' mean energy, and far softer ones the atoms' motion, so that Huang–Rhys factor can't be trusted. The hole is taken from its band's edge, though by this method it first traps itself in this crystal, by 0.75 eV, which would lower the zero-phonon line by as much. In our tests in GaN, this method's emission peaks were 0.15 to 0.9 eV too low.", "Where La has a partly filled d or f shell, its levels are less sure, since r²SCAN misplaces such a shell. At a charge of −1 the extra electrons spread widely from each of the search's usual starting structures that settled in PBEsol, whose conduction band lies too low. So four distorted starting structures were relaxed again at a k-point where that band lies 0.19 eV higher. None gave a settled structure with those electrons localised in the gap. A DX centre isn't ruled out.", "By this method an electron also traps itself in the perfect crystal, by 0.38 eV, so no more than the rest of its depth binds it to the defect.", "O₂ is taken as no richer than at 1000 K and 1 bar, and all else is at 0 K. With the Fermi level less than 2.13 eV above the valence-band top its energy is below zero, so it would form until it had pushed the Fermi level back."]}, "run_times": {"this_property": ["Our DFT code, r²SCAN single point (56 atoms, 18 k-points): 12 s on 16 vCPUs (AMD EPYC).", "Our DFT code, HSE06 single point with band energies (56 atoms, 18 k-points, bands at 2 k-points): 11 min on 32 vCPUs (AMD EPYC).", "Our DFT code, r²SCAN single point with band energies (56 atoms, 24 k-points, bands at 4 k-points): 20 s on 16 vCPUs (AMD EPYC).", "Our DFT code, r²SCAN DFPT Γ-point phonons, permittivity and Born charges with their ground state (56 atoms, 24 k-points, further k-points of its own for the field's response): 6.3 min on 16 vCPUs (AMD EPYC).", "pydefect, finite-size charge corrections, 18 runs: 2 to 6 s each on 4 vCPUs, summing to 53 s.", "Our DFT code, r²SCAN single point, 3 runs (112 atoms, 1 k-point): from 83 s to 2.2 min (charged cell) on 4 vCPUs (Intel Xeon), summing to 5.3 min.", "Our DFT code, r²SCAN single point with band energies (56 atoms, 24 k-points, bands at 12 k-points): 3.3 min on 4 vCPUs (Intel Xeon).", "Its runs, timed or not, include those on the perfect crystal, and any on an element, but not those behind its hull of competing phases."]}}